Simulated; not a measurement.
{"formula": "RhIrTaO6", "space_group": "P4_2nm", "property": "magnetic ground state among collinear orders", "method": {"name": "r²SCAN", "program": "The DFT code, and the DFT code for spin–orbit coupling, in r²SCAN's locally collinear form", "known_error": "On oxides and halides that come out as metals without a U in our tests, it told rightly whether a magnet has a net moment or is an antiferromagnet in 25 of 44, and gave moments to 32 of 38 that have no magnetic order. Its competing phases and elements may have used any of our builds. Put on one zero, their energies agreed within 0.13 meV per atom in nine of ten, but about one magnetic run in fifty ended in another state."}, "notes": ["The moments are spins alone, and a site's is that within a sphere whose radius is about 0.4 of its atom's shortest bond. That holds only a third to three quarters of a 4d or 5d ion's spin.", "A label such as O1 counts that element's sites, in the structure's order.", "The values with spin–orbit coupling rest on a further run, with no atom moved and the spins started along c. All the others leave it out.", "The polarisation is averaged over about 0.1 eV.", "Without a U, r²SCAN can turn an insulating oxide or halide with moments into a metal.", "The magnetic orders were compared without spin–orbit coupling, which is strong on Ir, and can change which is lowest.", "r²SCAN can give a metal moments that are too large, or that the real one lacks, and can choose the wrong order."], "caution": "Some of these results are doubtful; see the notes after them.", "structure": {"cell": {"a": 4.646, "c": 9.204}, "sites": [["Rh", "2a", 0, 0, 0], ["Ir", "2a", 0, 0, 0.3383], ["Ta", "2a", 0, 0, 0.6692], ["O", "4c", 0.1951, 0.1951, 0.1707], ["O", "4c", 0.1965, 0.1965, 0.5077], ["O", "4c", 0.2016, 0.2016, 0.8302]], "relaxed_in": "r²SCAN", "starting_structure": "a calculated one from the Alexandria database"}, "values": {"magnetic_order": "ferromagnetic", "kind_of_order_is_decided_in_this_method": true, "net_moment_μB_per_formula_unit": 1.0, "magnetisation_T": 0.12, "site_moments_μB": {"Rh": 0.12, "Ir": 0.35, "O1": 0.06, "O2": 0.04, "O3": 0.07}, "spin_polarisation_at_fermi_level_percent": 40, "with_spin_orbit": {"sizes_of_spin_moments_μB": {"Ir": 0.3}, "net_spin_moment_μB_per_formula_unit": 0.83}, "without_it_on_the_same_k_points": {"sizes_of_spin_moments_μB": {"Ir": 0.35}, "net_spin_moment_μB_per_formula_unit": 0.99}, "list_of_orders": [{"order": "parallel spins", "energy_meV_per_magnetic_atom": 0}, {"order": "spins opposed in none of the Ir–Ir pairs at 4.65 Å and half at 5.65 Å", "energy_meV_per_magnetic_atom": 4.5}, {"order": "spins opposed in none of the Ir–Ir pairs at 4.65 Å and all at 5.65 Å", "energy_meV_per_magnetic_atom": 11.4}, {"order": "spins opposed in half of the Ir–Ir pairs at 4.65 Å and half at 5.65 Å", "energy_meV_per_magnetic_atom": 12.1}, {"order": "spins opposed in all of the Ir–Ir pairs at 4.65 Å and half at 5.65 Å", "energy_meV_per_magnetic_atom": 13.0}]}, "ground_state": {"method": "r²SCAN", "program": "The DFT code, and the DFT code for spin–orbit coupling, in r²SCAN's locally collinear form", "energy_above_hull_meV_per_atom": 45}, "notes_on_the_results": {"notes": ["By their coarse meshes of k-points, the list's energies can be several meV off.", "One spin's valence bands overlap the other's conduction bands, or nearly do, so the crystal isn't a half-metal. For that and for its polarisation, the Fermi level is found with no smearing, since smearing would put it beyond both of those edges.", "This is the lowest state found from 11 collinear starts. The list's distances and energies, per Ir, are from rougher runs with fewer k-points, on the structure relaxed from parallel spins. With the two compared states relaxed and with the full k-points, the best other state of short period (spins opposed in none of the pairs at 4.65 Å and all at 5.65 Å) lies 11.2 meV per Ir higher. An order that turns over less often, as with two layers up and two down, or unevenly, as with one spin in four, lies closer to parallel spins, at +4.4 meV per Ir with the full k-points, but isn't counted as the best other state. The list leaves out further states, from +18.4 up.", "The majority spin has a gap of 1.18 eV, with the Fermi level within 0.05 eV of its lower edge.", "With spin–orbit coupling, Ir's spin density can point many ways within each atom, and r²SCAN has no unique form for that. The run with it takes the locally collinear form, which follows the spin's direction at each point. The gap and Ir's spin can depend strongly on that choice, and on the code. The projected form, which is the DFT code's default and takes only the spin along one axis, tends to give narrower gaps, and the multicollinear form wider ones. None is known to be the most accurate.", "The integral of the spin density's size, whatever its direction, is 0.98 μB per formula unit with the coupling and 1.09 without it."]}}